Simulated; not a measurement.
{"formula": "Cd2P3I", "space_group": "C2/c", "property": "infrared spectrum", "method": {"name": "r²SCAN, from the harmonic vibrations at Γ and the Born charges", "program": "dft", "known_error": "In our tests of r²SCAN on 200 measured infrared and Raman lines of 41 crystals, half of the frequencies were within 1.6% and nine in ten within 7%, soft ones worst, but no intensity was compared with a measurement."}, "notes": ["By symmetry, the optical modes are 8Ag + 10Bg, seen in Raman spectra alone; and 7Au + 8Bu, seen in infrared spectra alone.", "Only a few kinds of bond are examined in naming a mode's motion, so it may also stretch others.", "The lines are at their harmonic, transverse frequencies. Stability away from Γ wasn't calculated. Intensities are areas, averaged over directions and for a mole of the formula as it's written. A relative one has the largest as 100, and is null where symmetry forbids the line. Brackets give the direction of the field that is absorbed. Only the main shares of the kinetic energy are given.", "The values leave out spin–orbit coupling.", "The remaining notes are on the crystal's structure and ground state.", "A measured crystal that otherwise matches it is reported with a distortion to a lower symmetry, which the calculated one lacks.", "The gap in r²SCAN is typically 20 to 30% too narrow, by our tests."], "caution": "Some of these results are doubtful; see the notes after them.", "structure": {"cell": {"a": 8.319, "b": 9.355, "c": 7.582, "beta": 99.58}, "sites": [["Cd", "8f", 0.2485, 0.1424, 0.2205], ["P", "4e", 0, 0.305, 0.25], ["P", "8f", 0.1106, 0.4545, 0.4612], ["I", "4e", 0, 0.8788, 0.25]], "relaxed_in": "r²SCAN", "starting_structure": "a calculated one from the Materials Project"}, "values": {"infrared_active_lines": 15, "strongest_line_cm-1": 257, "its_intensity_km_per_mol": 116, "total_intensity_km_per_mol": 741, "highest_polar_longitudinal_frequency_cm-1": 438, "lines": [{"frequency_cm-1": 38, "symmetry": "Bg", "relative_intensity": null, "raman_active": true, "kinetic_energy": "Cd 74%, I 25%"}, {"frequency_cm-1": 44, "symmetry": "Bu (⊥ b)", "relative_intensity": 30, "raman_active": false, "kinetic_energy": "I 68%, Cd 29%"}, {"frequency_cm-1": 53, "symmetry": "Bg", "relative_intensity": null, "raman_active": true, "kinetic_energy": "I 100%"}, {"frequency_cm-1": 53, "symmetry": "Ag", "relative_intensity": null, "raman_active": true, "kinetic_energy": "Cd 85%"}, {"frequency_cm-1": 59, "symmetry": "Bu (⊥ b)", "relative_intensity": 17, "raman_active": false, "kinetic_energy": "Cd 87%"}, {"frequency_cm-1": 64, "symmetry": "Ag", "relative_intensity": null, "raman_active": true, "kinetic_energy": "Cd 93%"}, {"frequency_cm-1": 68, "symmetry": "Au (∥ b)", "relative_intensity": 19, "raman_active": false, "kinetic_energy": "Cd 87%"}, {"frequency_cm-1": 75, "symmetry": "Bg", "relative_intensity": null, "raman_active": true, "kinetic_energy": "Cd 87%"}, {"frequency_cm-1": 75, "symmetry": "Au (∥ b)", "relative_intensity": 0, "raman_active": false, "kinetic_energy": "Cd 93%"}, {"frequency_cm-1": 85, "symmetry": "Bg", "relative_intensity": null, "raman_active": true, "kinetic_energy": "Cd 86%"}, {"frequency_cm-1": 92, "symmetry": "Bg", "relative_intensity": null, "raman_active": true, "kinetic_energy": "I 65%, Cd 34%"}, {"frequency_cm-1": 92, "symmetry": "Bu (⊥ b)", "relative_intensity": 94, "raman_active": false, "kinetic_energy": "I 68%, Cd 30%"}, {"frequency_cm-1": 98, "symmetry": "Ag", "relative_intensity": null, "raman_active": true, "kinetic_energy": "I 67%, Cd 30%"}, {"frequency_cm-1": 98, "symmetry": "Au (∥ b)", "relative_intensity": 89, "raman_active": false, "kinetic_energy": "I 66%, Cd 32%"}, {"frequency_cm-1": 101, "symmetry": "Ag", "relative_intensity": null, "raman_active": true, "kinetic_energy": "Cd 76%"}, {"frequency_cm-1": 120, "symmetry": "Bu (⊥ b)", "relative_intensity": 50, "raman_active": false, "kinetic_energy": "P 84%"}, {"frequency_cm-1": 173, "symmetry": "Au (∥ b)", "relative_intensity": 28, "raman_active": false, "kinetic_energy": "P 83%"}, {"frequency_cm-1": 179, "symmetry": "Bu (⊥ b)", "relative_intensity": 78, "raman_active": false, "kinetic_energy": "P 73%, Cd 24%"}, {"frequency_cm-1": 205, "symmetry": "Bg", "relative_intensity": null, "raman_active": true, "kinetic_energy": "P 91%"}, {"frequency_cm-1": 220, "symmetry": "Au (∥ b)", "relative_intensity": 45, "raman_active": false, "kinetic_energy": "P 79%, Cd 21%"}, {"frequency_cm-1": 257, "symmetry": "Bu (⊥ b)", "relative_intensity": 100, "raman_active": false, "kinetic_energy": "P 89%"}, {"frequency_cm-1": 269, "symmetry": "Ag", "relative_intensity": null, "raman_active": true, "kinetic_energy": "P 88%"}, {"frequency_cm-1": 294, "symmetry": "Bg", "relative_intensity": null, "raman_active": true, "kinetic_energy": "P 91%"}, {"frequency_cm-1": 299, "symmetry": "Bu (⊥ b)", "relative_intensity": 33, "raman_active": false, "kinetic_energy": "P 95%"}, {"frequency_cm-1": 311, "symmetry": "Au (∥ b)", "relative_intensity": 33, "raman_active": false, "kinetic_energy": "P 97%"}, {"frequency_cm-1": 320, "symmetry": "Bg", "relative_intensity": null, "raman_active": true, "kinetic_energy": "P 98%"}, {"frequency_cm-1": 346, "symmetry": "Ag", "relative_intensity": null, "raman_active": true, "kinetic_energy": "P 97%"}, {"frequency_cm-1": 429, "symmetry": "Bu (⊥ b)", "relative_intensity": 20, "raman_active": false, "kinetic_energy": "P 100%", "motion": "stretches P–P"}, {"frequency_cm-1": 430, "symmetry": "Ag", "relative_intensity": null, "raman_active": true, "kinetic_energy": "P 100%", "motion": "stretches P–P"}, {"frequency_cm-1": 437, "symmetry": "Au (∥ b)", "relative_intensity": 3, "raman_active": false, "kinetic_energy": "P 100%", "motion": "stretches P–P"}, {"frequency_cm-1": 440, "symmetry": "Bg", "relative_intensity": null, "raman_active": true, "kinetic_energy": "P 100%", "motion": "stretches P–P"}, {"frequency_cm-1": 461, "symmetry": "Bg", "relative_intensity": null, "raman_active": true, "kinetic_energy": "P 100%", "motion": "stretches P–P"}, {"frequency_cm-1": 461, "symmetry": "Ag", "relative_intensity": null, "raman_active": true, "kinetic_energy": "P 100%", "motion": "stretches P–P"}]}, "ground_state": {"method": "r²SCAN", "program": "dft", "energy_above_hull_meV_per_atom": 4, "magnetic_order": "none"}, "notes_on_the_results": {"notes": ["The second strongest line, at 92 cm⁻¹, is 94% as strong as the strongest, so a small error could make them change places.", "The Born charges, as means over directions and each element's atoms, are 2.45 for Cd, −0.98 for P and −1.96 for I. A line's dipole needn't follow from the mean Born charges, since their principal values run from −1.61 to −0.28 for P and from −2.38 to −1.16 for I."]}, "run_times": {"this_property": ["r²SCAN DFPT Γ-point phonons, permittivity and Born charges with their ground state (12 atoms, 60 k-points, further k-points of its own for the field's response): 70 s on 16 vCPUs (AMD EPYC)."]}}